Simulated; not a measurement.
{"material": "Ga0.75Sc0.25N with La on 16.7% of the cation sites, stress-free", "wanted": "its permittivity, stiffness and piezoelectric constants", "series": ["Wurtzites with 8 La on cation sites, in a cell of 48 formula units, stress-free: the host changes", "Ga0.75Sc0.25N with 8 X on cation sites, in a cell of 48 formula units, stress-free: the element X changes", "Ga0.75Sc0.25N with n La on cation sites, in a cell of 48 formula units, stress-free: the number n changes"], "method": "Plane-wave PAW DFT in our DFT code, at 0 K, in a neutral periodic cell of 48 formula units, Ga28Sc12La8N48, with a smooth cutoff centred at 570 eV (510 in HSE06). Structures were searched with the learned potential PET-MAD, and relaxed on the forces of r²SCAN+rVV10. The cations are in one fixed quasi-random arrangement. The cell's a and c are relaxed, and it keeps its hexagonal shape. Values in r²SCAN, PBEsol, LDA and HSE06 are each relaxed again in that functional, on its own lattice. Gaps are between the last filled and the first empty level on four k-points that include Γ, after a search for lower electronic states. Optical permittivities and Born charges are by perturbation theory, on k-points that our DFT code refines. The ions' harmonic response, the stiffness and the Berry phases are by finite differences on a shifted 2×2×2 k-mesh, and in HSE06 on those four points.", "definitions": "Permittivities are relative and at fixed strain, stiffnesses are at fixed field, and piezoelectric constants are the proper ones. All are those of one domain, with no part from moving walls, hopping defects or a change of phase. Axis 3 is c, from a cation to the anion that it bonds along c, and the tensors are averaged about it. d33f = e33/C33 and e31f = e31 − e33·C13/C33 are a clamped film's, kt² = e33²/(e33² + ε₀·ε33·C33), and the sound speed is the longitudinal one at open circuit. The effective polar frequency is that at which one vibration with all the Born charges' strength would give the ions' part of the permittivity. The shifts are means along axis 3, for a field or a strain along it, and linearity is tested only there. Coordinations are Hoppe's effective ones.", "known_errors": ["Mean errors of r²SCAN+rVV10 against measurements at room temperature, with marks that were set beforehand: undoped wurtzites' stiffness, 5% on 15 values (mark 10%); undoped wurtzites' piezoelectric constants, 17% on 6 values (mark 20%); undoped wurtzites' static permittivity, 8% on 5 values (mark 15%); d33 in wurtzite alloys other than AlScN, 57% on 4 values (mark 30%), which misses; their gain in d33, 37% on 6 changes with doping (mark 50%); wurtzites' optical permittivity, 12% on 11 values (mark 10%) and 37% on 5 changes with doping (mark 50%), which misses.", "For GaN alone, the sizes were off by these amounts: static permittivity +0 to +1% (2 values); stiffness −2 to +5% (5 values); optical permittivity +1% (1 value).", "Most alloys' measured values are films' or resonators', and laboratories differ by up to about half, so that error may not all be the method's. Strained films, GaN's piezoelectric constants and hosts other than AlN, GaN and ZnO weren't checked against measurements.", "Against denser k-meshes, in three alloys, the semilocal permittivities, stiffnesses and e33 moved by 0.2% at most, and the shears' e by under 2%.", "In 8 polar cells VASP, along our DFT code's patterns of shifts, differed on average by 12.6% in the ions' part of ε33, 1.2% in e33 and 0.3% in C33.", "In 12 nitride alloys, the standard deviation between two or three quasi-random arrangements was 0 to 8% in e33, 1 to 12% in d33f and 0 to 5% in ε33."], "phases": {"wurtzite": {"static_permittivity_33": {"r²SCAN+rVV10": 16.99, "r²SCAN": 17.13, "PBEsol": 18.08, "LDA": 17.61, "HSE06": 16.33}, "static_permittivity_11": {"r²SCAN+rVV10": 13.88, "r²SCAN": 13.91, "PBEsol": 14.58, "LDA": 14.34, "HSE06": 13.05}, "optical_permittivity_33": {"r²SCAN+rVV10": 6.47, "r²SCAN": 6.43, "PBEsol": 7.11, "LDA": 7.04, "HSE06": 5.92}, "optical_permittivity_11": {"r²SCAN+rVV10": 6.39, "r²SCAN": 6.35, "PBEsol": 6.99, "LDA": 6.94, "HSE06": 5.84}, "e33_C_per_m2": {"r²SCAN+rVV10": 1.69, "r²SCAN": 1.6, "PBEsol": 1.74, "LDA": 1.83, "HSE06": 1.63}, "e31_C_per_m2": {"r²SCAN+rVV10": -0.59, "r²SCAN": -0.55, "PBEsol": -0.59, "LDA": -0.65, "HSE06": -0.53}, "e15_C_per_m2": {"r²SCAN+rVV10": -0.48, "r²SCAN": -0.43, "PBEsol": -0.46, "LDA": -0.51, "HSE06": -0.39}, "d33_pm_per_V": {"r²SCAN+rVV10": 15.7, "r²SCAN": 14.5, "PBEsol": 17.7, "LDA": 18.3, "HSE06": 14.3}, "d31_pm_per_V": {"r²SCAN+rVV10": -7.2, "r²SCAN": -6.5, "PBEsol": -7.9, "LDA": -8.3, "HSE06": -6.3}, "d15_pm_per_V": {"r²SCAN+rVV10": -8.9, "r²SCAN": -7.8, "PBEsol": -8.8, "LDA": -9.7, "HSE06": -6.6}, "d33f_pm_per_V": {"r²SCAN+rVV10": 8.1, "r²SCAN": 7.69, "PBEsol": 8.93, "LDA": 8.93, "HSE06": 7.76}, "e31f_C_per_m2": {"r²SCAN+rVV10": -1.49, "r²SCAN": -1.38, "PBEsol": -1.55, "LDA": -1.68, "HSE06": -1.38}, "thickness_coupling_kt2_percent": {"r²SCAN+rVV10": 8.3, "r²SCAN": 7.5, "PBEsol": 8.8, "LDA": 9.5, "HSE06": 8.0}, "C33_GPa": {"r²SCAN+rVV10": 208, "r²SCAN": 208, "PBEsol": 195, "LDA": 205, "HSE06": 210}, "C11_GPa": {"r²SCAN+rVV10": 204, "r²SCAN": 205, "PBEsol": 197, "LDA": 206, "HSE06": 215}, "C12_GPa": {"r²SCAN+rVV10": 123, "r²SCAN": 120, "PBEsol": 118, "LDA": 126, "HSE06": 120}, "C13_GPa": {"r²SCAN+rVV10": 111, "r²SCAN": 108, "PBEsol": 108, "LDA": 116, "HSE06": 110}, "C44_GPa": {"r²SCAN+rVV10": 54, "r²SCAN": 55, "PBEsol": 52, "LDA": 53, "HSE06": 60}, "sound_speed_along_c_km_per_s": {"r²SCAN+rVV10": 6.42, "r²SCAN": 6.4, "PBEsol": 6.22, "LDA": 6.3, "HSE06": 6.45}, "gap_eV": {"r²SCAN+rVV10": 1.93, "r²SCAN": 1.95, "PBEsol": 1.53, "LDA": 1.62, "HSE06": 2.74}, "lattice_constants_A": {"r²SCAN+rVV10": [3.411, 5.321], "r²SCAN": [3.419, 5.337], "PBEsol": [3.411, 5.306], "LDA": [3.379, 5.259], "HSE06": [3.42, 5.326]}, "what_explains_them_in_r²SCAN+rVV10": {"c_over_a": 1.56, "mean_u": 0.39, "least_and_most_buckling_of_a_column_A": [0.3, 0.75], "volume_per_cation_site_A3": 26.8, "density_g_per_cm3": 5.518, "by_element": {"Ga": {"coordination": 3.9, "bond_A": 1.975, "bader_charge_e": 1.6, "born_charge_11_33_e": [2.74, 2.8], "shift_against_N_pm_per_MV_per_cm": 0.38, "shift_against_N_pm_per_percent_of_strain": 0.79}, "La": {"coordination": 4.1, "bond_A": 2.353, "bader_charge_e": 1.83, "born_charge_11_33_e": [3.89, 4.0], "shift_against_N_pm_per_MV_per_cm": 0.63, "shift_against_N_pm_per_percent_of_strain": 1.95}, "Sc": {"coordination": 4.0, "bond_A": 2.106, "bader_charge_e": 1.89, "born_charge_11_33_e": [3.11, 3.39], "shift_against_N_pm_per_MV_per_cm": 0.58, "shift_against_N_pm_per_percent_of_strain": 2.19}, "N": {"coordination": 3.5, "bond_A": 2.021, "bader_charge_e": -1.71, "born_charge_11_33_e": [-3.03, -3.15]}}, "largest_shear_stress_that_the_held_shape_leaves_GPa": 0.9, "effective_polar_frequency_11_33_per_cm": [441, 389], "ions'_part_of_the_permittivity_33": {"linear": 10.52, "between fields of ±1 MV/cm": 10.52}, "with_the_ions_clamped": {"e33_C_per_m2": -0.91, "C33_GPa": 314}, "ions'_part_of_e33_C_per_m2": {"linear": 2.59, "between strains of ±0.5%": 2.59}}}}, "changes": {"from": "GaN with Sc on 25% of the cation sites, stress-free", "the wurtzite phase's static permittivity along c": {"r²SCAN+rVV10": 4.49, "r²SCAN": 4.56, "PBEsol": 4.87, "LDA": 4.79, "HSE06": 4.2, "methods_agree_on_the_sign": "yes"}, "the wurtzite phase's e33, in C/m²": {"r²SCAN+rVV10": 0.17, "r²SCAN": 0.17, "PBEsol": 0.26, "LDA": 0.25, "HSE06": 0.18, "methods_agree_on_the_sign": "yes"}, "the wurtzite phase's d33 with its plane clamped, in pm/V": {"r²SCAN+rVV10": 2.46, "r²SCAN": 2.39, "PBEsol": 3.15, "LDA": 3.06, "HSE06": 2.43, "methods_agree_on_the_sign": "yes"}, "the wurtzite phase's thickness coupling kt², in %": {"r²SCAN+rVV10": 1.1, "r²SCAN": 1.1, "PBEsol": 2.0, "LDA": 2.0, "HSE06": 1.3, "methods_agree_on_the_sign": "yes"}, "the wurtzite phase's C33, in GPa": {"r²SCAN+rVV10": -61, "r²SCAN": -62, "PBEsol": -61, "LDA": -64, "HSE06": -63, "methods_agree_on_the_sign": "yes"}}, "r²SCAN+rVV10_structure_of_the_wurtzite_phase": {"cell_A": [[10.232, 0.0, 0.0], [0.0, 11.815, 0.0], [0.0, 0.0, 10.642]], "fractional_positions": {"Ga": "0.0053 0.0008 0.0045; 0.1658 0.2422 0.0173; 0.9948 0.1568 0.2473; 0.1693 0.4122 0.2403; 0.9957 0.0015 0.4992; 0.0003 0.1502 0.7529; 0.0025 0.4859 0.0167; 0.1649 0.9252 0.2537; 0.0105 0.5147 0.5039; 0.1605 0.7595 0.5127; 0.0003 0.6787 0.7616; 0.1613 0.9216 0.7494; 0.3491 0.1632 0.2524; 0.5008 0.4078 0.2623; 0.5141 0.2509 0.4949; 0.3361 0.4973 0.0167; 0.4928 0.7554 0.0120; 0.5029 0.9239 0.2492; 0.4871 0.7508 0.4928; 0.4882 0.9178 0.7595; 0.8488 0.2404 0.0031; 0.6676 0.1700 0.2394; 0.8362 0.2417 0.4943; 0.6715 0.1606 0.7612; 0.8338 0.7608 0.0182; 0.8310 0.9337 0.2464; 0.6564 0.4958 0.4950; 0.8467 0.9211 0.7700", "La": "0.1725 0.2484 0.4764; 0.1726 0.4197 0.7712; 0.0125 0.6675 0.2379; 0.6609 0.0215 0.5144; 0.8419 0.4001 0.7226; 0.6682 0.4811 0.0004; 0.8199 0.7540 0.4971; 0.6593 0.6794 0.7681", "Sc": "0.1697 0.7545 0.9802; 0.3227 0.9954 0.0085; 0.4899 0.2487 0.9943; 0.3353 0.9857 0.4887; 0.3305 0.1561 0.7489; 0.4914 0.4084 0.7227; 0.3344 0.6825 0.2443; 0.3347 0.5161 0.4765; 0.3341 0.6735 0.7384; 0.6677 0.0000 0.9804; 0.8333 0.3970 0.2685; 0.6546 0.6695 0.2333", "N": "0.0045 0.0011 0.1884; 0.1718 0.2402 0.2089; 0.9801 0.1555 0.4290; 0.1600 0.4406 0.4283; 0.0002 0.9955 0.6891; 0.1554 0.2303 0.6985; 0.0054 0.1602 0.9439; 0.1723 0.4116 0.9925; 0.9985 0.4729 0.1969; 0.1881 0.7803 0.1697; 0.0155 0.6710 0.4556; 0.1501 0.9171 0.4404; 0.0080 0.5318 0.6862; 0.1595 0.7610 0.7058; 0.9904 0.6575 0.9614; 0.1554 0.9243 0.9322; 0.3332 0.0041 0.2076; 0.5006 0.2524 0.1909; 0.3757 0.1523 0.4365; 0.4998 0.4078 0.4479; 0.3293 0.9905 0.6910; 0.5140 0.2301 0.6831; 0.3207 0.1628 0.9478; 0.4640 0.4096 0.9210; 0.3409 0.4966 0.2060; 0.4946 0.7688 0.1914; 0.3178 0.6907 0.4427; 0.5013 0.9020 0.4294; 0.3412 0.5124 0.6680; 0.4860 0.7731 0.6758; 0.3456 0.6573 0.9452; 0.4875 0.9073 0.9429; 0.6613 0.0088 0.1907; 0.8376 0.2328 0.1846; 0.6751 0.2017 0.4181; 0.8427 0.4182 0.4687; 0.6659 0.9924 0.7484; 0.8327 0.2017 0.6738; 0.6769 0.1813 0.9422; 0.8675 0.3959 0.9458; 0.6642 0.4848 0.2162; 0.8201 0.7728 0.2052; 0.6265 0.6492 0.4340; 0.8423 0.9367 0.4274; 0.6530 0.4976 0.6825; 0.8516 0.7676 0.7184; 0.6664 0.6819 0.9952; 0.8486 0.9172 0.9548"}}, "run_times": ["one phase's search with PET-MAD, and its r²SCAN+rVV10 relaxations in our DFT code, 2 runs (96 atoms): 169 to 293 s each on 8 vCPUs (AMD EPYC).", "r²SCAN+rVV10 relaxations and responses to fields and strains, for 1 phase, in our DFT code (96 atoms): 169 s on one H200.", "the phases relaxed again in r²SCAN, in our DFT code, with steps from PET-MAD (96 atoms): 93 s on 8 vCPUs (AMD EPYC).", "r²SCAN relaxations and responses to fields and strains, for 1 phase, in our DFT code (96 atoms): 101 s on one H200.", "the phases relaxed again in PBEsol, in our DFT code, with steps from PET-MAD (96 atoms): 81 s on 8 vCPUs (AMD EPYC).", "PBEsol relaxations and responses to fields and strains, for 1 phase, in our DFT code (96 atoms): 99 s on one H200.", "the phases relaxed again in LDA, in our DFT code, with steps from PET-MAD (96 atoms): 77 s on 8 vCPUs (AMD EPYC).", "LDA relaxations and responses to fields and strains, for 1 phase, in our DFT code (96 atoms): 79 s on one H200.", "HSE06 relaxations and responses to fields and strains, for 1 phase, in our DFT code (96 atoms): 283 s on one H200."]}